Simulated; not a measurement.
{"formula": "Y6Rh2Al", "space_group": "Immm", "property": "plasma frequency and Fermi velocity", "method": {"name": "r²SCAN", "program": "The DFT code and BoltzTraP2 26.3.1", "known_error": "In our tests on 28 metals, its plasma frequencies missed the measured ones by 13% in the median and were mostly too high, most of all in the magnets Fe and FeSn, at 1.7 and 2.6 times the measured."}, "notes": ["BoltzTraP2 interpolated the bands from 1530 irreducible k-points. The sums over the Fermi surface are at 300 K, without spin–orbit coupling. The plasma frequency is Drude's, unscreened. All electrons are taken to have one mean free path λ, which isn't calculated. Correlations that make electrons heavier are left out."], "structure": {"cell": {"a": 9.38, "b": 9.607, "c": 10.268}, "sites": [["Y", "8l", 0, 0.304, 0.2379], ["Y", "8m", 0.1913, 0, 0.1713], ["Y", "8n", 0.2844, 0.3206, 0], ["Rh", "4g", 0, 0.1723, 0], ["Rh", "4i", 0, 0, 0.3699], ["Al", "2b", 0, 0.5, 0.5], ["Al", "2d", 0.5, 0, 0.5]], "relaxed_in": "r²SCAN", "starting_structure": "a calculated one from the Alexandria database"}, "values": {"plasma_frequency_eV": 1.66, "rms_fermi_velocity_1e5_m_per_s": 1.89, "resistivity_times_mean_free_path_1e-16_ohm_m2": 37.1, "lowest_plasma_frequency_eV": 1.46, "highest_plasma_frequency_eV": 1.99, "resistivity_times_mean_free_path_along_best_axis_1e-16_ohm_m2": 26.1, "resistivity_times_mean_free_path_along_worst_axis_1e-16_ohm_m2": 47.9}, "ground_state": {"method": "r²SCAN", "program": "dft", "energy_above_hull_meV_per_atom": 5, "magnetic_order": "none"}, "notes_on_the_results": {"notes": ["The plasma frequency is 1.99 eV along a, 1.47 along c and 1.46 along b, with a root mean square of 1.66. On their own k-mesh, these sums have 0.75 states per eV and atom at the Fermi level.", "The resistivity times λ is 26.1 × 10⁻¹⁶ Ω m² along a, 46.2 along c and 47.9 along b, with a harmonic mean of 37.1."]}, "run_times": {"this_property": ["r²SCAN single point with band energies, 10 runs (18 atoms, 96 k-points): from 16 s (bands at 38 k-points) to 87 s (bands at 765 k-points) on 16 vCPUs (AMD EPYC), summing to 8.5 min.", "BoltzTraP2, band interpolation and Boltzmann transport, 5 runs (18 atoms, 9 bands): from 3 s (38 irreducible k-points) to 14 s (1,530 irreducible k-points) on 4 vCPUs (AMD EPYC), summing to 29 s.", "Together these used 2.3 vCPU-hours."]}}